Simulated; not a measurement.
{"formula": "CaIn2P2", "space_group": "P6_3/mmc", "property": "point defect", "of": {"defect": "P vacancy"}, "method": {"name": "HSE06 supercell at one k-point, with the atoms held where r²SCAN left them after a search in PBEsol, and corrected for its size", "program": "VASP 6.6.1, with our DFT code for the band gap and the permittivities, and pydefect 0.10.1 for the correction", "known_error": "This sort of defect wasn't checked systematically, but donors' levels deeper than 0.1 eV were 0.3 eV from measured ones on average, and anion vacancies' 0.5 eV."}, "notes": ["Charges from +3 to −3 were calculated, in a supercell of 70 atoms whose images lie 10.7 Å apart. There, at one mean-value k-point, away from Γ, VASP relaxed 22 defect structures with PBEsol, and then, with r²SCAN, the best at each charge that the defect held. A relaxation stops, often at its first step in the second functional, once it is predicted to gain under 4 meV more in the first or 8 meV in the second, and that gain is counted. One that runs out of steps may have up to 50 meV left. The size correction (after Kumagai and Oba) uses a static permittivity of 15.9 to 19.5 by axis.", "VASP then ran HSE06 on six of the defect's structures and on the perfect cell, with the atoms held. Those are the states that were stable in r²SCAN or might become so, and the hybrid hasn't tested any other charge. The valence-band top is the perfect cell's highest level, moved by r²SCAN's step from its k-point to the true top, and the gap of 1.1 eV is HSE06's by our DFT code."], "caution": "Some of these results are doubtful; see the notes after them.", "structure": {"cell": {"a": 4.048, "c": 17.479}, "sites": [["Ca", "2a", 0, 0, 0], ["In", "4f", "1/3", "2/3", 0.1701], ["P", "4f", "1/3", "2/3", 0.6027]], "relaxed_in": "r²SCAN", "starting_structure": "a measured one from the Crystallography Open Database"}, "values": {"host_band_gap_eV": 1.12, "stable_charges": [1, 0, -1, -2], "transition_levels": [{"charges": "+1/0", "above_valence_band_eV": 0.31, "below_conduction_band_eV": 0.8}, {"charges": "0/-1", "above_valence_band_eV": 0.46, "below_conduction_band_eV": 0.66}, {"charges": "-1/-2", "above_valence_band_eV": 1.02, "below_conduction_band_eV": 0.09}]}, "ground_state": {"method": "r²SCAN", "program": "our DFT code", "energy_above_hull_meV_per_atom": 0, "magnetic_order": "none"}, "notes_on_the_results": {"notes": ["As the Fermi level rises through the gap, the defect's charge goes from +1 to 0, then −1, then −2. (+1/0) lies 0.31 eV above the valence-band top and 0.80 eV below the conduction-band bottom. (0/−1) lies 0.46 eV above the valence-band top and 0.66 eV below the conduction-band bottom. (−1/−2) lies 1.02 eV above the valence-band top and 0.09 eV below the conduction-band bottom.", "Counting from the valence-band top, the study from r²SCAN's energies, in the same gap, has (+1/0) at 0.24 eV; (0/−1) at 0.43 eV; (−1/−2) at 0.91 eV; (−2/−3) at 1.05 eV.", "At a charge of +1, its 3 nearest In (at first 2.62 Å away) move about 0.15 Å inwards, and its 3 nearest Ca (at first 2.95 Å away) move about 0.15 Å outwards. At a charge of 0, with one unpaired electron and 31% of the atoms' spin on one In, its 3 nearest In (at first 2.62 Å away) move about 0.3 Å inwards, and its 3 nearest Ca (at first 2.95 Å away) move about 0.1 Å outwards. At a charge of −1, its 3 nearest In (at first 2.62 Å away) move about 0.4 Å inwards, and its 3 nearest Ca (at first 2.95 Å away) move about 0.05 Å outwards. At a charge of −2, with one unpaired electron and 41% of the atoms' spin on two In, its 3 nearest In (at first 2.62 Å away) move about 0.5 Å inwards, and its 3 nearest Ca (at first 2.95 Å away) move by under 0.05 Å on average.", "That near the conduction-band bottom, and at so high a charge, (−1/−2) may not lie in the gap at all, given the error of the correction for the cell's size.", "The charge 0 is stable by only 0.08 eV, which is within this method's error, so it may not be stable at all.", "The remaining notes are on the crystal's structure and ground state.", "At its size, the gap in r²SCAN is typically 20 to 40% too narrow, by our tests, and can be under half the real one."]}, "run_times": {"this_property": ["Our DFT code, r²SCAN single point (10 atoms, 72 k-points): 11 s on 4 vCPUs (Intel Xeon Platinum 8488C).", "Our DFT code, HSE06 single point with band energies (10 atoms, 98 k-points, bands at 3 k-points): 84 s on 16 vCPUs (AMD EPYC).", "Our DFT code, r²SCAN single point with band energies (10 atoms, 98 k-points, bands at 4 k-points): 9 s on 4 vCPUs (AMD EPYC).", "Our DFT code, r²SCAN DFPT Γ-point phonons, permittivity and Born charges with their ground state (10 atoms, 128 k-points, further k-points of its own for the field's response): 95 s on 16 vCPUs (Intel Xeon).", "pydefect, finite-size charge corrections, 45 runs: 2 to 4 s each on 4 vCPUs, summing to 1.9 min.", "Its runs, timed or not, include those on the perfect crystal, and the semilocal search for the defect's structures."]}}